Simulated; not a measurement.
{"material": "amorphous SiO₂/largely crystalline HfO₂ with an oxide layer of 50% Dy and 50% V", "family": "dipole layers between amorphous silica and largely crystalline hafnia", "design": {"dopant": "Dy", "codopant": "V", "share": 50}, "added_cations_1e14_per_cm2": {"Dy": 3.63, "V": 3.63}, "method": "Learned potentials made this structure. NEP89 quenched the two films, and PET-MAD relaxed them, and then, with every mass set to 25 u, melted the middle of the stack at 5000 K, held it at 3200 K for 4.5 ps, cooled it to 1400 K in 9 ps and then to 100 K, and relaxed it. r²SCAN in our DFT code at 500 eV (PAW, Γ point, dipole correction) then relaxed it for up to 12 steps, towards 0.12 eV/Å. Atoms tagged 0 stayed where the potentials put them, and those tagged 2 moved as one body. The undoped stacks' and crystalline oxides' values were calculated beforehand in our DFT code, with the same PAW files. A threshold shift is the vacuum step of a blank, which is the same stack with a layer of HfO₂, less this stack's. The learned potential is poor for open 4f shells, so it melted Y in place of Dy, and only the DFT relaxation tells the two apart. There Dy is trivalent, with its 4f electrons held in the core, so their levels are left out of the gap.", "check_against_measurements": "This method missed its check: for six elements, differences between mean shifts were 0.32 V off, where 0.25 was allowed and predicting no change gives 0.44. That supports a large change's direction, and not its size. The other quantities are unchecked. Measured with Dy alone, in other stacks: about −0.25 V from a 1 nm cap, of which an unknown share reached the interface (Van Elshocht et al., Journal of Vacuum Science and Technology B 27, 209, 2009). No measured shift was compared for V.", "limits": "There is no silicon channel, gate metal or fixed charge, and the layer was put at the interface by hand. The potentials have no explicit long-range electrostatics. PET-MAD's energies favour large dipoles more than r²SCAN's do, so it probably exaggerates differences between layers. The slab's free faces can set its gap. The melt's height is fixed by an assumed volume for each oxide, which the added thickness mostly repeats.", "note": "This is one small glass. Its step scatters from glass to glass by 0.6 to 1.2 V, depending on the layer, so only the mean of many is a prediction. A state's shares are as our DFT code divides it among the atoms, and another division would give other shares.", "caution": "Some of these results are doubtful; see the notes after them.", "zero_of_the_shifts": "The blank only adds HfO₂ to HfO₂, which should shift nothing, yet its vacuum step lies 0.26 ± 0.05 V from that of the stack with no layer, for an unknown cause. So the zero of these shifts is unsure by about that much, and those from the blank were mostly more negative than the measured ones.", "threshold_shift_of_all_cells_V": {"mean": -0.297, "standard_error": 0.083, "cells": 126, "mean_from_the_stack_with_no_layer": -0.037}, "r2SCAN": {"vacuum_step_hafnia_less_silica_eV": -2.233, "slab_gap_eV": 2.349, "highest_filled_state_shares": {"Si": 0.03, "O": 0.95, "Hf": 0.0, "Dy": 0.01, "V": 0.0}, "lowest_empty_state_shares": {"Si": 0.01, "O": 0.28, "Hf": 0.01, "Dy": 0.01, "V": 0.69}, "threshold_shift_V": 0.607, "largest_force_left_eV_per_angstrom": 0.371, "dopants": {"Dy": {"effective_coordination_number": 4.29, "oxygen_bond_angstrom": 2.21, "share_of_its_oxygens_on_Si": 0.65, "share_of_its_oxygens_on_Hf": 0.12}, "V": {"effective_coordination_number": 3.82, "oxygen_bond_angstrom": 1.709, "share_of_its_oxygens_on_Si": 0.2, "share_of_its_oxygens_on_Hf": 0.4}}, "Si_O_Si_bridges": 40, "oxygens_on_one_Si": 16, "O_O_bonds": 0}, "structure_from_the_learned_potentials": {"cell_angstrom": [10.5, 10.5, 30.0], "elements": "Si Si O O Si O O Si O Si Si Si O O O O Si Si O O O O Si O O O O O Si O Si O O O O O Si O Si O Si O O O O O O O O O Si O Si Si Si Si O Si O O O O O Si Si O O O O O O Si O O O O O O Hf O O O O O Hf O O Hf O Hf O O Hf O O O Hf Hf O Hf Hf O O Hf O O O O Hf Hf O Hf Hf Hf O O O O Hf O O O O O O O Hf O Hf Hf O O Hf O O O O Hf Hf Hf O Hf O O O O O O O Dy O O V O V O O O Dy Dy O V O Dy V O O O", "tags": "100111101110010111010010101001011010100111000111111010001110000100111010112212212112222221111121121222211212222121211112221111112122212121211122111111111111111111111111", "positions_angstrom": [[1.189, 0.882, 18.994], [10.06, 7.42, 6.463], [2.42, 7.739, 7.601], [3.389, 8.028, 9.943], [6.14, 2.846, 12.112], [0.803, 3.574, 9.623], [6.418, 3.158, 10.52], [6.4, 3.985, 7.009], [5.404, 9.4, 10.067], [7.971, 0.68, 12.295], [5.254, 5.265, 15.975], [7.18, 6.887, 6.157], [9.618, 8.591, 7.515], [5.462, 4.375, 12.444], [2.889, 2.609, 8.526], [0.597, 9.506, 10.056], [10.246, 3.625, 10.842], [7.584, 4.034, 9.806], [6.654, 5.325, 6.067], [10.036, 5.099, 11.538], [2.307, 5.9, 5.806], [6.117, 7.909, 5.426], [4.679, 5.445, 11.36], [0.992, 3.598, 7.0], [4.272, 4.57, 10.056], [8.722, 7.001, 5.597], [9.387, 7.654, 10.788], [6.251, 1.048, 8.573], [8.091, 9.01, 7.88], [5.457, 6.851, 11.032], [3.432, 8.661, 8.452], [9.296, 10.303, 11.849], [7.661, 2.271, 12.705], [0.709, 1.144, 8.447], [8.889, 3.151, 10.114], [4.889, 4.062, 7.579], [8.817, 6.252, 11.463], [2.571, 5.163, 8.28], [4.986, 8.916, 6.051], [3.428, 5.921, 12.242], [1.571, 0.152, 9.434], [3.789, 6.073, 16.138], [0.806, 8.001, 5.559], [0.138, 6.085, 7.224], [6.625, 2.439, 6.428], [2.116, 0.985, 10.721], [6.927, 0.621, 11.097], [8.158, 6.713, 12.849], [0.142, 2.441, 11.897], [7.761, 5.51, 10.46], [4.634, 8.274, 10.974], [2.778, 10.134, 8.444], [10.153, 9.0, 11.268], [1.266, 2.675, 8.334], [3.678, 4.028, 8.646], [6.469, 0.862, 6.949], [4.331, 8.934, 12.385], [1.671, 1.858, 12.038], [5.875, 4.696, 17.347], [7.447, 4.266, 8.209], [7.717, 10.283, 6.892], [4.834, 8.659, 7.657], [3.55, 8.438, 5.365], [6.562, 10.428, 9.728], [1.484, 5.181, 7.054], [7.299, 7.582, 7.642], [1.868, 0.876, 13.321], [7.888, 9.565, 9.356], [4.869, 9.236, 15.228], [5.354, 0.035, 6.024], [0.579, 8.432, 12.536], [2.321, 7.546, 5.987], [1.217, 7.36, 17.005], [2.045, 2.328, 19.094], [3.677, 4.396, 24.584], [6.122, 7.89, 24.632], [4.808, 2.481, 18.573], [6.442, 6.138, 22.82], [7.559, 0.89, 23.1], [4.998, 4.194, 20.57], [3.721, 6.135, 22.624], [0.664, 0.684, 17.511], [2.831, 7.872, 20.804], [8.976, 9.638, 22.623], [7.56, 4.389, 23.106], [8.93, 7.89, 24.581], [3.676, 0.891, 24.575], [2.31, 7.887, 23.102], [6.117, 0.886, 24.625], [1.068, 4.328, 19.179], [5.456, 9.199, 19.824], [7.876, 9.644, 16.014], [9.153, 9.741, 20.517], [6.681, 1.675, 15.773], [8.924, 0.892, 24.576], [5.367, 0.206, 17.562], [1.621, 7.83, 18.955], [10.224, 6.138, 24.209], [9.463, 1.113, 15.032], [2.311, 4.389, 23.106], [4.975, 9.636, 24.203], [6.441, 2.64, 22.818], [1.196, 9.639, 22.822], [6.484, 4.483, 19.227], [3.399, 1.296, 15.667], [6.121, 4.385, 24.635], [1.503, 4.61, 16.936], [8.969, 2.643, 22.624], [4.973, 6.137, 24.211], [2.307, 0.89, 23.104], [3.72, 2.646, 22.625], [9.212, 6.038, 20.502], [7.562, 7.888, 23.105], [3.709, 2.561, 20.398], [1.192, 6.138, 22.815], [10.393, 0.908, 20.075], [5.022, 0.991, 20.695], [8.008, 7.873, 20.932], [9.087, 2.708, 20.344], [8.928, 4.396, 24.581], [3.724, 9.636, 22.619], [1.19, 2.639, 22.814], [2.58, 0.947, 21.112], [7.911, 6.063, 18.945], [2.489, 4.304, 20.882], [0.056, 8.494, 20.029], [4.901, 2.164, 16.566], [7.863, 0.909, 20.966], [10.223, 9.638, 24.211], [3.817, 5.928, 20.514], [0.872, 7.886, 24.631], [0.866, 0.89, 24.633], [4.972, 2.639, 24.21], [7.818, 4.427, 20.919], [0.871, 4.386, 24.632], [10.338, 4.323, 20.877], [3.68, 7.889, 24.574], [3.704, 9.81, 20.561], [10.222, 2.639, 24.208], [6.83, 7.865, 19.133], [6.193, 6.155, 15.068], [6.415, 0.78, 19.301], [6.446, 9.637, 22.812], [8.97, 6.14, 22.623], [0.247, 6.2, 19.219], [7.406, 10.279, 13.578], [10.008, 3.251, 18.677], [2.561, 3.154, 12.272], [3.512, 8.554, 17.687], [1.133, 0.718, 15.473], [4.665, 3.848, 15.332], [5.081, 1.81, 12.729], [0.717, 7.893, 14.188], [7.862, 9.737, 18.974], [4.891, 9.093, 16.908], [2.7, 6.005, 18.884], [1.539, 6.205, 14.602], [1.587, 9.118, 14.923], [3.22, 4.478, 13.663], [7.344, 7.824, 14.458], [7.388, 2.597, 19.099], [7.888, 0.548, 15.185], [9.705, 7.894, 14.805], [4.023, 0.153, 13.588], [2.036, 6.059, 16.316], [5.508, 6.45, 19.676], [2.123, 9.992, 19.217], [6.179, 7.982, 17.227]]}, "structure_after_r2SCAN": {"cell_angstrom": [10.5, 10.5, 30.0], "elements": "Si Si O O Si O O Si O Si Si Si O O O O Si Si O O O O Si O O O O O Si O Si O O O O O Si O Si O Si O O O O O O O O O Si O Si Si Si Si O Si O O O O O Si Si O O O O O O Si O O O O O O Hf O O O O O Hf O O Hf O Hf O O Hf O O O Hf Hf O Hf Hf O O Hf O O O O Hf Hf O Hf Hf Hf O O O O Hf O O O O O O O Hf O Hf Hf O O Hf O O O O Hf Hf Hf O Hf O O O O O O O Dy O O V O V O O O Dy Dy O V O Dy V O O O", "tags": "100111101110010111010010101001011010100111000111111010001110000100111010112212212112222221111121121222211212222121211112221111112122212121211122111111111111111111111111", "positions_angstrom": [[1.596, 0.999, 19.026], [10.06, 7.42, 6.463], [2.42, 7.739, 7.601], [3.378, 8.017, 9.942], [6.293, 2.818, 12.076], [0.826, 3.573, 9.623], [6.463, 3.067, 10.468], [6.4, 3.985, 7.009], [5.37, 9.411, 10.037], [8.042, 0.623, 12.248], [5.536, 5.352, 16.103], [7.18, 6.887, 6.157], [9.618, 8.591, 7.515], [5.687, 4.375, 12.375], [2.889, 2.609, 8.526], [0.596, 9.457, 9.96], [10.284, 3.598, 10.85], [7.618, 4.002, 9.791], [6.654, 5.325, 6.067], [10.066, 5.067, 11.537], [2.307, 5.9, 5.806], [6.117, 7.909, 5.426], [4.757, 5.445, 11.353], [0.992, 3.598, 7.0], [4.311, 4.574, 10.055], [8.722, 7.001, 5.597], [9.415, 7.6, 10.721], [6.251, 1.048, 8.573], [8.091, 9.01, 7.88], [5.463, 6.87, 11.003], [3.432, 8.661, 8.452], [9.331, 10.252, 11.754], [7.788, 2.227, 12.632], [0.709, 1.144, 8.447], [8.929, 3.126, 10.105], [4.889, 4.062, 7.579], [8.866, 6.222, 11.452], [2.571, 5.163, 8.28], [4.986, 8.916, 6.051], [3.619, 5.75, 12.432], [1.564, 0.135, 9.409], [4.077, 6.178, 16.071], [0.806, 8.001, 5.559], [0.138, 6.085, 7.224], [6.625, 2.439, 6.428], [2.113, 0.909, 10.726], [6.867, 0.542, 11.161], [8.284, 6.737, 12.85], [0.201, 2.413, 11.897], [7.765, 5.454, 10.508], [4.628, 8.28, 10.953], [2.778, 10.134, 8.444], [10.193, 8.942, 11.188], [1.266, 2.675, 8.334], [3.678, 4.028, 8.646], [6.469, 0.862, 6.949], [4.333, 8.938, 12.367], [1.748, 1.856, 12.005], [6.128, 5.043, 17.564], [7.447, 4.266, 8.209], [7.717, 10.283, 6.892], [4.834, 8.659, 7.657], [3.55, 8.438, 5.365], [6.547, 10.422, 9.725], [1.484, 5.181, 7.054], [7.299, 7.582, 7.642], [2.049, 0.961, 13.34], [7.878, 9.567, 9.36], [5.166, 9.267, 15.258], [5.354, 0.035, 6.024], [0.659, 8.428, 12.441], [2.321, 7.546, 5.987], [1.679, 7.542, 17.012], [2.478, 2.427, 19.109], [4.177, 4.568, 24.62], [6.623, 8.062, 24.668], [5.185, 2.425, 18.564], [6.942, 6.31, 22.856], [8.059, 1.062, 23.136], [5.448, 4.317, 20.495], [4.222, 6.307, 22.66], [1.051, 0.764, 17.553], [3.293, 8.018, 20.867], [9.476, 9.81, 22.659], [8.06, 4.561, 23.142], [9.43, 8.062, 24.617], [4.176, 1.063, 24.611], [2.811, 8.059, 23.138], [6.618, 1.058, 24.661], [1.509, 4.449, 19.182], [5.899, 9.4, 19.851], [8.179, 9.696, 16.029], [9.611, 9.882, 20.561], [6.976, 1.72, 15.76], [9.424, 1.064, 24.612], [5.797, 0.215, 17.57], [2.049, 7.893, 18.996], [10.724, 6.31, 24.245], [9.72, 1.151, 14.979], [2.811, 4.561, 23.142], [5.476, 9.808, 24.239], [6.941, 2.812, 22.854], [1.696, 9.811, 22.858], [7.009, 4.758, 19.3], [3.636, 1.285, 15.65], [6.621, 4.557, 24.671], [1.858, 4.778, 16.958], [9.47, 2.815, 22.66], [5.473, 6.309, 24.247], [2.808, 1.062, 23.14], [4.221, 2.818, 22.661], [9.786, 6.37, 20.505], [8.062, 8.06, 23.141], [4.159, 2.693, 20.408], [1.692, 6.31, 22.85], [10.835, 1.015, 20.131], [5.482, 1.148, 20.765], [8.4, 8.086, 20.998], [9.499, 2.91, 20.396], [9.428, 4.568, 24.617], [4.224, 9.808, 22.655], [1.691, 2.811, 22.85], [3.041, 1.092, 21.138], [8.432, 6.322, 18.989], [2.961, 4.431, 20.917], [0.4, 8.35, 20.276], [5.173, 2.065, 16.588], [8.316, 1.057, 20.994], [10.723, 9.81, 24.247], [4.298, 6.064, 20.568], [1.373, 8.058, 24.667], [1.367, 1.062, 24.669], [5.473, 2.811, 24.246], [8.307, 4.638, 20.974], [1.371, 4.558, 24.668], [10.802, 4.562, 20.857], [4.18, 8.061, 24.61], [4.128, 9.942, 20.593], [10.722, 2.811, 24.244], [7.275, 8.07, 19.182], [6.518, 6.124, 15.132], [6.834, 0.95, 19.347], [6.947, 9.809, 22.848], [9.47, 6.312, 22.659], [0.684, 6.291, 19.05], [7.571, 10.294, 13.605], [10.459, 3.323, 18.736], [2.641, 3.154, 12.12], [3.924, 8.647, 17.821], [1.342, 0.698, 15.479], [5.018, 3.858, 15.588], [5.161, 1.966, 12.878], [0.902, 7.938, 14.102], [8.332, 9.898, 19.004], [5.273, 9.128, 16.947], [3.164, 6.159, 18.971], [1.685, 6.326, 14.585], [1.838, 9.168, 14.776], [3.792, 4.034, 13.602], [7.604, 7.822, 14.525], [7.787, 2.804, 19.174], [8.154, 0.577, 15.169], [9.924, 7.959, 14.803], [4.158, 0.112, 13.62], [2.328, 6.199, 16.219], [6.045, 6.661, 19.914], [2.459, 10.076, 19.307], [6.555, 8.022, 17.274]]}, "notes_on_the_results": {"known_limit": "Where our DFT code holds a lanthanide's 4f shell in the core, it uses pslibrary's PAW files with an added f projector. That projector was set by agreement with VASP, so a repeat in VASP isn't wholly independent. "}, "run_times": ["melt and quench of 2 cells with the learned potential PET-MAD, 64 runs (168 atoms): 2,543 to 5,725 s each on 4 vCPUs (AMD EPYC, Intel Xeon).", "r²SCAN relaxation in our DFT code, 128 runs (168 atoms): 115 to 1,198 s each on 16 vCPUs (AMD EPYC, Intel Xeon).", "HSE06 single point in our DFT code, 4 runs (168 atoms): 693 to 1,513 s each on 16 vCPUs (AMD EPYC, Intel Xeon)."]}